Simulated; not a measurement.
{"material": "amorphous SiO₂/largely crystalline HfO₂ with an oxide layer of 75% Po and 25% Ra", "family": "dipole layers between amorphous silica and largely crystalline hafnia", "design": {"dopant": "Ra", "codopant": "Po", "share": 75}, "added_cations_1e14_per_cm2": {"Po": 5.44, "Ra": 1.81}, "method": "Learned potentials made this structure. NEP89 quenched the two films, and PET-MAD relaxed them, and then, with every mass set to 25 u, melted the middle of the stack at 5000 K, held it at 3200 K for 4.5 ps, cooled it to 1400 K in 9 ps and then to 100 K, and relaxed it. r²SCAN at 500 eV (PAW, Γ point, dipole correction) then relaxed it for up to 12 steps, towards 0.12 eV/Å. Atoms tagged 0 stayed where the potentials put them, and those tagged 2 moved as one body. The undoped stacks' and crystalline oxides' values were calculated beforehand in the DFT code, with the same PAW files. A threshold shift is the vacuum step of a blank, which is the same stack with a layer of HfO₂, less this stack's.", "check_against_measurements": "This method missed its check: for six elements, differences between mean shifts were 0.32 V off, where 0.25 was allowed and predicting no change gives 0.44. That supports a large change's direction, and not its size. The other quantities are unchecked. No measured shift was compared for Po. No measured shift was compared for Ra.", "limits": "There is no silicon channel, gate metal or fixed charge, and the layer was put at the interface by hand. The potentials have no explicit long-range electrostatics. PET-MAD's energies favour large dipoles more than r²SCAN's do, so it probably exaggerates differences between layers. The slab's free faces can set its gap. The melt's height is fixed by an assumed volume for each oxide, which the added thickness mostly repeats.", "note": "This is one small glass. Its step scatters from glass to glass by 0.6 to 1.2 V, depending on the layer, so only the mean of many is a prediction. A state's shares are as the DFT code divides it among the atoms, and another division would give other shares.", "zero_of_the_shifts": "The blank only adds HfO₂ to HfO₂, which should shift nothing, yet its vacuum step lies 0.26 ± 0.05 V from that of the stack with no layer, for an unknown cause. So the zero of these shifts is unsure by about that much, and those from the blank were mostly more negative than the measured ones.", "threshold_shift_of_all_cells_V": {"mean": -1.266, "standard_error": 0.074, "cells": 126, "mean_from_the_stack_with_no_layer": -0.997}, "r2SCAN": {"vacuum_step_hafnia_less_silica_eV": -0.338, "slab_gap_eV": 3.467, "highest_filled_state_shares": {"O": 0.96, "Si": 0.0, "Hf": 0.04, "Po": 0.0, "Ra": 0.0}, "lowest_empty_state_shares": {"O": 0.5, "Si": 0.02, "Hf": 0.1, "Po": 0.38, "Ra": 0.0}, "threshold_shift_V": -1.222, "largest_force_left_eV_per_angstrom": 0.452, "dopants": {"Po": {"effective_coordination_number": 3.76, "oxygen_bond_angstrom": 2.089, "share_of_its_oxygens_on_Si": 0.26, "share_of_its_oxygens_on_Hf": 0.74}, "Ra": {"effective_coordination_number": 7.2, "oxygen_bond_angstrom": 2.854, "share_of_its_oxygens_on_Si": 0.07, "share_of_its_oxygens_on_Hf": 0.93}}, "Si_O_Si_bridges": 43, "oxygens_on_one_Si": 10, "O_O_bonds": 0}, "structure_from_the_learned_potentials": {"cell_angstrom": [10.5, 10.5, 30.0], "elements": "O O Si O O O O Si Si O O Si O O O Si O O Si Si Si O O Si O O O Si O O Si Si O O O O O Si Si O O O Si Si O O Si O O Si O O O O O O O O O Si O Si Si O O O O Si Si O O Si O Hf O Hf O Hf Hf O O Hf Hf O O O O Hf O O O O O O O Hf O Hf O Hf O Hf O O Hf O O Hf O O O Hf O Hf O O O O O Hf O O O Hf O O O O Hf Hf O Hf Hf Hf O O O Hf O O O O O Hf O O Po Po Po O O Po Po O O O Ra O O O O Po O O Ra O", "tags": "0111010001010011100100100000110011000100101011101110101000011010111101111122111211212222112221121111121221112222222211111211121212211212222112221111111111111111111111", "positions_angstrom": [[2.293, 9.936, 7.314], [9.434, 0.368, 11.941], [6.411, 5.965, 15.003], [8.476, 4.896, 9.949], [10.026, 10.475, 7.519], [7.534, 0.47, 10.298], [7.614, 9.796, 6.21], [3.198, 8.731, 6.72], [0.568, 2.601, 8.787], [4.18, 1.871, 15.326], [9.346, 1.275, 5.422], [3.683, 1.333, 11.196], [1.461, 1.271, 8.795], [9.196, 4.045, 5.554], [4.141, 1.52, 12.734], [6.977, 5.567, 9.758], [5.361, 6.811, 15.919], [6.15, 9.936, 8.366], [1.002, 10.329, 8.213], [10.046, 4.987, 10.452], [3.392, 6.002, 7.596], [3.493, 7.612, 7.872], [7.02, 6.791, 10.796], [0.441, 7.893, 5.919], [5.853, 1.203, 6.404], [0.282, 7.858, 7.561], [1.754, 5.787, 7.662], [6.083, 5.442, 6.861], [5.154, 7.932, 12.049], [4.819, 0.456, 10.457], [0.398, 6.431, 8.371], [9.341, 2.633, 6.343], [6.714, 6.679, 13.567], [5.91, 4.417, 10.227], [2.081, 8.043, 5.647], [0.166, 2.857, 7.245], [4.703, 9.292, 6.238], [4.298, 4.387, 10.076], [6.062, 10.117, 6.749], [10.09, 9.16, 5.338], [5.1, 2.007, 18.202], [6.029, 2.026, 8.865], [3.72, 7.196, 11.785], [9.2, 10.286, 6.114], [0.925, 9.434, 9.562], [3.644, 2.933, 10.579], [1.622, 9.412, 11.016], [9.614, 5.577, 7.775], [9.744, 1.94, 9.697], [3.514, 2.381, 13.957], [0.663, 3.981, 9.647], [6.267, 6.156, 8.304], [6.014, 4.407, 15.039], [4.55, 5.86, 6.394], [0.453, 8.891, 12.052], [10.116, 6.56, 5.407], [7.469, 5.895, 6.088], [5.995, 3.833, 6.865], [8.076, 2.392, 7.322], [6.138, 0.56, 9.532], [8.228, 4.58, 13.548], [9.087, 5.544, 6.199], [8.771, 1.378, 10.855], [3.85, 4.76, 8.565], [2.797, 8.284, 11.036], [3.798, 5.726, 10.948], [2.888, 6.623, 13.092], [6.763, 7.541, 12.201], [6.465, 2.39, 7.347], [8.174, 2.591, 11.754], [0.184, 6.441, 9.945], [9.482, 9.406, 12.618], [6.964, 4.379, 20.924], [8.134, 2.441, 20.764], [4.684, 0.59, 22.653], [8.177, 1.852, 24.232], [9.756, 4.466, 15.858], [1.261, 0.7, 20.581], [1.24, 6.627, 20.593], [6.422, 3.003, 24.66], [0.673, 3.042, 17.425], [5.238, 3.077, 16.519], [9.923, 4.438, 23.129], [9.386, 9.339, 17.419], [4.684, 5.84, 22.647], [9.93, 0.561, 24.606], [1.173, 0.595, 22.648], [4.678, 7.099, 24.229], [4.059, 4.343, 17.292], [7.869, 6.149, 15.839], [9.932, 8.253, 24.658], [8.18, 8.568, 22.845], [4.681, 8.567, 22.84], [6.875, 5.509, 18.281], [7.363, 2.801, 16.538], [4.677, 1.852, 24.232], [4.814, 7.238, 18.855], [4.22, 8.613, 20.327], [0.246, 7.224, 15.757], [8.36, 5.806, 20.347], [9.385, 2.062, 14.541], [1.174, 1.853, 24.23], [2.207, 9.093, 16.476], [1.173, 3.319, 22.839], [1.176, 7.103, 24.225], [6.272, 1.852, 20.603], [9.741, 4.382, 21.033], [8.368, 4.493, 17.342], [6.433, 0.562, 24.603], [4.676, 3.314, 22.837], [2.926, 5.81, 24.591], [9.929, 9.69, 23.132], [8.172, 5.845, 22.648], [2.925, 4.433, 23.126], [8.174, 3.318, 22.841], [1.168, 5.843, 22.645], [1.125, 10.486, 18.69], [2.098, 2.388, 19.92], [5.952, 9.507, 20.749], [9.681, 8.695, 19.463], [2.818, 9.884, 21.049], [2.927, 8.25, 24.657], [10.139, 1.94, 20.548], [5.957, 0.451, 19.239], [9.576, 5.318, 18.7], [6.427, 5.81, 24.605], [8.131, 0.457, 19.432], [6.427, 8.252, 24.662], [0.181, 9.21, 15.906], [6.432, 9.685, 23.134], [8.184, 0.595, 22.65], [0.516, 2.719, 15.435], [0.398, 3.504, 19.372], [6.425, 4.437, 23.131], [8.552, 2.997, 18.807], [9.924, 3.004, 24.658], [2.927, 0.561, 24.599], [8.178, 7.1, 24.233], [2.926, 3.002, 24.657], [3.082, 7.116, 20.941], [1.74, 5.003, 19.633], [1.179, 8.57, 22.835], [9.923, 5.811, 24.601], [2.93, 9.686, 23.132], [3.809, 3.97, 13.685], [7.882, 7.65, 19.425], [7.647, 2.746, 13.759], [2.614, 0.362, 17.387], [2.113, 4.699, 12.689], [2.33, 0.401, 11.258], [6.741, 0.036, 17.314], [6.468, 7.479, 17.728], [9.688, 5.932, 14.427], [10.372, 4.957, 12.015], [10.182, 9.815, 20.988], [1.128, 4.812, 14.474], [2.521, 6.354, 16.924], [8.052, 8.577, 12.311], [9.64, 9.405, 14.222], [0.82, 0.735, 15.982], [4.166, 9.913, 18.704], [8.506, 0.983, 17.468], [1.89, 2.35, 13.947], [9.786, 7.159, 20.922], [4.414, 3.955, 19.808], [0.89, 7.785, 18.998]]}, "structure_after_r2SCAN": {"cell_angstrom": [10.5, 10.5, 30.0], "elements": "O O Si O O O O Si Si O O Si O O O Si O O Si Si Si O O Si O O O Si O O Si Si O O O O O Si Si O O O Si Si O O Si O O Si O O O O O O O O O Si O Si Si O O O O Si Si O O Si O Hf O Hf O Hf Hf O O Hf Hf O O O O Hf O O O O O O O Hf O Hf O Hf O Hf O O Hf O O Hf O O O Hf O Hf O O O O O Hf O O O Hf O O O O Hf Hf O Hf Hf Hf O O O Hf O O O O O Hf O O Po Po Po O O Po Po O O O Ra O O O O Po O O Ra O", "tags": "0111010001010011100100100000110011000100101011101110101000011010111101111122111211212222112221121111121221112222222211111211121212211212222112221111111111111111111111", "positions_angstrom": [[2.293, 9.936, 7.314], [9.471, 0.482, 11.926], [6.491, 6.274, 15.034], [8.521, 4.902, 9.96], [10.026, 10.475, 7.519], [7.554, 0.492, 10.285], [7.614, 9.796, 6.21], [3.198, 8.731, 6.72], [0.568, 2.601, 8.787], [4.185, 2.042, 15.36], [9.346, 1.275, 5.422], [3.701, 1.37, 11.218], [1.461, 1.271, 8.795], [9.196, 4.045, 5.554], [4.111, 1.537, 12.772], [7.023, 5.578, 9.762], [5.467, 7.149, 15.925], [6.15, 9.936, 8.366], [1.002, 10.329, 8.213], [10.106, 4.974, 10.457], [3.392, 6.002, 7.596], [3.493, 7.612, 7.872], [7.087, 6.816, 10.78], [0.441, 7.893, 5.919], [5.853, 1.203, 6.404], [0.282, 7.858, 7.561], [1.754, 5.787, 7.662], [6.083, 5.442, 6.861], [5.207, 8.037, 11.905], [4.843, 0.488, 10.489], [0.398, 6.431, 8.371], [9.341, 2.633, 6.343], [6.704, 6.888, 13.544], [5.935, 4.445, 10.23], [2.081, 8.043, 5.647], [0.166, 2.857, 7.245], [4.703, 9.292, 6.238], [4.32, 4.427, 10.085], [6.062, 10.117, 6.749], [10.09, 9.16, 5.338], [5.008, 2.284, 18.193], [6.029, 2.026, 8.865], [3.777, 7.272, 11.736], [9.2, 10.286, 6.114], [0.927, 9.442, 9.559], [3.673, 2.974, 10.609], [1.64, 9.455, 11.006], [9.614, 5.577, 7.775], [9.732, 1.988, 9.679], [3.546, 2.488, 13.96], [0.709, 3.987, 9.614], [6.267, 6.156, 8.304], [6.194, 4.69, 15.118], [4.55, 5.86, 6.394], [0.471, 8.969, 12.051], [10.116, 6.56, 5.407], [7.469, 5.895, 6.088], [5.995, 3.833, 6.865], [8.076, 2.392, 7.322], [6.145, 0.565, 9.539], [8.329, 4.88, 13.371], [9.087, 5.544, 6.199], [8.755, 1.449, 10.844], [3.85, 4.76, 8.565], [2.806, 8.324, 10.995], [3.837, 5.79, 10.92], [3.009, 6.748, 13.089], [6.804, 7.649, 12.134], [6.465, 2.39, 7.347], [8.111, 2.667, 11.697], [0.204, 6.447, 9.943], [9.5, 9.518, 12.591], [7.091, 4.763, 20.935], [8.166, 2.8, 20.799], [4.766, 1.0, 22.682], [8.258, 2.262, 24.261], [9.668, 4.682, 15.788], [1.269, 1.044, 20.627], [1.289, 6.865, 20.587], [6.504, 3.413, 24.69], [0.607, 3.294, 17.365], [5.246, 3.32, 16.513], [10.004, 4.848, 23.159], [9.393, 9.621, 17.393], [4.765, 6.25, 22.677], [10.01, 0.972, 24.636], [1.254, 1.006, 22.678], [4.76, 7.51, 24.259], [4.112, 4.637, 17.191], [7.984, 6.527, 15.785], [10.013, 8.663, 24.688], [8.261, 8.978, 22.875], [4.762, 8.977, 22.87], [6.897, 5.856, 18.203], [7.365, 3.038, 16.729], [4.758, 2.262, 24.262], [4.922, 7.638, 18.845], [4.216, 8.944, 20.336], [0.294, 7.473, 15.775], [8.476, 6.204, 20.391], [9.309, 2.336, 14.494], [1.255, 2.263, 24.26], [2.194, 9.464, 16.505], [1.254, 3.73, 22.869], [1.257, 7.513, 24.255], [6.293, 2.256, 20.599], [9.935, 4.885, 21.045], [8.391, 4.799, 17.385], [6.514, 0.972, 24.633], [4.757, 3.724, 22.867], [3.007, 6.22, 24.621], [10.01, 10.1, 23.162], [8.253, 6.256, 22.678], [3.006, 4.843, 23.156], [8.255, 3.729, 22.871], [1.249, 6.253, 22.675], [0.982, 10.746, 18.751], [2.12, 2.594, 19.697], [5.95, 9.851, 20.705], [9.85, 9.048, 19.446], [2.869, 10.262, 21.067], [3.008, 8.66, 24.687], [10.212, 2.373, 20.673], [5.94, 0.834, 19.275], [9.606, 5.686, 18.67], [6.508, 6.22, 24.634], [8.141, 0.89, 19.487], [6.508, 8.662, 24.692], [0.19, 9.504, 15.9], [6.513, 10.096, 23.164], [8.266, 1.005, 22.68], [0.471, 2.974, 15.415], [0.453, 3.821, 19.354], [6.506, 4.847, 23.161], [8.696, 3.364, 18.875], [10.005, 3.414, 24.688], [3.008, 0.971, 24.629], [8.259, 7.51, 24.263], [3.006, 3.412, 24.686], [3.119, 7.412, 20.932], [1.828, 5.274, 19.586], [1.26, 8.98, 22.865], [10.004, 6.222, 24.631], [3.011, 10.096, 23.162], [3.947, 4.032, 13.598], [7.989, 8.006, 19.373], [7.675, 3.096, 13.662], [2.558, 0.679, 17.521], [2.184, 4.837, 12.786], [2.345, 0.441, 11.24], [6.781, 0.296, 17.405], [6.57, 7.845, 17.747], [9.751, 6.237, 14.486], [10.516, 4.903, 11.991], [10.217, 10.194, 21.005], [1.207, 5.041, 14.534], [2.702, 6.783, 16.935], [8.094, 8.681, 12.226], [9.624, 9.521, 14.194], [0.684, 1.016, 15.95], [4.081, 10.257, 18.695], [8.508, 1.278, 17.518], [1.919, 2.573, 13.957], [9.884, 7.574, 20.925], [4.5, 4.395, 19.815], [1.019, 8.075, 19.01]]}, "run_times": ["melt and quench of 2 cells with the learned potential PET-MAD, 64 runs (166 atoms): 2,063 to 6,003 s each on 4 vCPUs (AMD EPYC, Intel Xeon).", "r²SCAN relaxation, 128 runs (166 atoms): 557 to 3,109 s each on 16 vCPUs (AMD EPYC, Intel Xeon).", "HSE06 single point, 4 runs (166 atoms): 847 to 1,569 s each on 16 vCPUs (AMD EPYC, Intel Xeon)."]}